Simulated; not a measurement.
{"formula": "Pd7In", "space_group": "I4/mmm", "property": "plasma frequency and Fermi velocity", "method": {"name": "r²SCAN", "program": "The DFT code and BoltzTraP2 26.3.1", "known_error": "In our tests on 28 metals, its plasma frequencies missed the measured ones by 13% in the median and were mostly too high, most of all in the magnets Fe and FeSn, at 1.7 and 2.6 times the measured."}, "notes": ["BoltzTraP2 interpolated the bands from 2669 irreducible k-points. The sums over the Fermi surface are at 300 K, without spin–orbit coupling. The plasma frequency is Drude's, unscreened. All electrons are taken to have one mean free path λ, which isn't calculated. Correlations that make electrons heavier are left out."], "values": {"plasma_frequency_eV": 4.8, "rms_fermi_velocity_1e5_m_per_s": 3.23, "resistivity_times_mean_free_path_1e-16_ohm_m2": 9.26, "lowest_plasma_frequency_eV": 3.81, "highest_plasma_frequency_eV": 5.23, "resistivity_times_mean_free_path_along_best_axis_1e-16_ohm_m2": 8.01, "resistivity_times_mean_free_path_along_worst_axis_1e-16_ohm_m2": 13.5}, "structure": {"cell": {"a": 3.944, "c": 15.863}, "sites": [["Pd", "2a", 0, 0, 0], ["Pd", "4e", 0, 0, 0.2495], ["Pd", "8g", 0, 0.5, 0.1263], ["In", "2b", 0, 0, 0.5]], "relaxed_in": "r²SCAN", "starting_structure": "a calculated one from the Alexandria database"}, "ground_state": {"method": "r²SCAN", "program": "dft", "energy_above_hull_meV_per_atom": 9, "magnetic_order": "none"}, "notes_on_the_results": {"notes": ["The plasma frequency is 5.23 eV in the ab plane and 3.81 along c, with a root mean square of 4.80. On their own k-mesh, these sums have 1.30 states per eV and atom at the Fermi level.", "The resistivity times λ is 8.01 × 10⁻¹⁶ Ω m² in the ab plane and 13.5 along c, with a harmonic mean of 9.26."]}, "run_times": {"this_property": ["r²SCAN single point with band energies, 2 runs (8 atoms, 400 k-points): 11 s (bands at 65 k-points) and 17 s (bands at 161 k-points) on 4 vCPUs (AMD EPYC).", "r²SCAN single point with band energies, 9 runs (8 atoms, 400 k-points): from 8 s (bands at 320 k-points) to 20 s (bands at 889 k-points) on 16 vCPUs (AMD EPYC), summing to 2.1 min.", "BoltzTraP2, band interpolation and Boltzmann transport, 5 runs (8 atoms, 12 bands): from 8 s (65 irreducible k-points) to 66 s (2,669 irreducible k-points) on 4 vCPUs (AMD EPYC), summing to 1.9 min.", "Together these used 44 vCPU-minutes."]}}